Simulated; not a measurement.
{"material": "amorphous Al₀.₇Zn₀.₃O₁.₃₅ on GaN", "family": "amorphous insulators on GaN and silicon carbide", "design": {"channel": "GaN", "host": "Al", "guest": "Zn", "share": 0.3, "nitrogen": 0}, "what": "band alignment of amorphous Al₀.₇Zn₀.₃O₁.₃₅ on GaN(0001)", "method": "The line-up is the mean of 10 stacks in r²SCAN, and the insulator's edges are the median of 6 vibrating cells in dielectric-dependent PBE0. All were quenched with the learned potential PET-MAD. The channel's edges are HSE06's, with spin–orbit coupling. The code is our DFT code, but for the channel's lattice and spin–orbit shift and the permittivity, which are VASP's. The interfaces are abrupt, with no interlayer. A stack has a gap if r²SCAN gives it over 0.3 eV at its one k-point. The others are averaged in, and the barriers are unsound if they are the majority. VASP is version 6.6.1, in our patched build r9 for the channel, and our patched build r10 for the permittivity. Stacks and cells of the glass are tested by their structures, with limits of our own, and those that fail are left out of the means. A stack fails if no chain of bonds leads through its insulator, if it holds a molecule of N₂, or if it partly crystallised. A cell of the glass fails for either of the last two reasons, and also counts as partly crystallised if neighbouring cations' bond-order vectors q₆ overlap by over 0.5 on average. One with a bond between two anions is also run in r²SCAN on 2×2×2 k-points, and fails unless it has a gap of at least 0.5 eV there. Any that fail several tests are counted under only one. The method's own check against measurements was made without these tests. PET-MAD gives forces in two ways, as the gradient of its energy and by a quicker direct prediction, which needn't agree with it. The glass alone was quenched with the gradient. The stacks, and the glasses in the method's own check against measurements, were quenched with the direct forces. On average, the middles of the stacks' films are 95% as dense as the glass. The optical permittivity is from r²SCAN in VASP.", "check_against_measurements": {"summary": "Barriers for holes were compared with 18 photoemission values from three groups, mostly of simple oxides on GaN. A change of insulator within one group's values was 0.63 eV off, against 1.03 eV for predicting no change, but among the metal oxides alone it was hardly better than predicting no change. Barriers for electrons failed the same check (1.6 eV off, no better than no change), and oxynitrides, the interface's own dipole and the other properties are unchecked.", "properties": {"barrier for holes": {"bar": "missed, with an error in a change of 0.63 eV, where 0.5 was allowed and predicting no change gives 1.03", "least_change_taken_as_resolved": "0.65 eV"}}, "failed": {"barrier for electrons": "an error in a change of 1.63 eV, against a bar of 0.50 and 1.60 for predicting no change"}}, "known_limit": "Against 12 measured cases on GaN and SiC, ten of this method's conduction edges were within about 0.8 eV, as often high as low. MgO's was about 3 eV too low, and that of an oxide of Al and Ti 1.5 eV too high. So a change in the barrier for electrons between insulators was no better than predicting none.", "caveats": ["By our own rule, a cell is partly crystallised if its cations' strongest Bragg peak is over half a perfect crystal's. Glassy ones have 0.15 to 0.4 of it, and some lie between.", "The hybrid's gaps of these glasses can miss those of real films by about 2 eV either way. Silica's is 9.9 eV against a measured 8.9 (Afanas'ev and Stesmans, 2000), and MgO's barriers on GaN are 2.3 eV for holes and 0.1 for electrons, against a measured 1.2 and 2.8 (Supardan and colleagues, 2019)."], "against_photoemission": "This very pair wasn't compared. In the check's Al₂O₃ on GaN, the insulator's conduction edge over the channel's valence edge is 0.13 eV above the median of 3 series of measurements (whose values span 0.8 eV), and the barrier for holes is within 0.1 eV of the median of 2 series of measurements (whose values span 0.8 eV). This design may miss by another amount.", "percent_of_stacks_with_a_gap": 100.0, "channel_gap_ev": 3.154, "values": {"electron_barrier_ev": 1.691, "hole_barrier_ev": 1.099, "insulator_gap_ev": 5.944, "density_g_cm3": 3.555, "optical_permittivity": 2.878}, "standard_errors_of_sampling": {"electron_barrier_ev": 0.115, "hole_barrier_ev": 0.119, "insulator_gap_ev": 0.072, "density_g_cm3": 0.04, "optical_permittivity": 0.02}, "tests_of_the_structures": {"stacks": {"calculated": 10, "passed": 10}, "cells_of_the_glass": {"calculated": 6, "passed": 6}}, "definitions": "The barrier for holes is the channel's valence edge less the insulator's, and that for electrons is the insulator's conduction edge less the channel's. By our own rule, the glass's valence edge passes over one filled level for every 20 anions, which in oxides usually puts it 0.2 to 0.7 eV under the highest, and with nitrogen can put it further. Its conduction edge passes over up to as many empty levels that are spread over fewer than ten atoms.", "run_times": ["r²SCAN and HSE06 on the channel's crystal in our DFT code (4 atoms): 11 s on 16 vCPUs (Intel Xeon).", "melt and quench of the insulator on the channel with PET-MAD, 10 runs (311 atoms): 808 to 1,613 s each on 16 vCPUs (AMD EPYC, Intel Xeon).", "r²SCAN relaxation of the stack in our DFT code, 10 runs (401 atoms): 300 to 1,092 s each on 16 vCPUs (AMD EPYC, Intel Xeon).", "melt, quench and vibrations of the glass with PET-MAD, on its energy's gradient, 6 runs (127 atoms): 3,914 to 4,303 s each on 4 vCPUs (AMD EPYC).", "r²SCAN relaxation of the glass in our DFT code, 6 runs (127 atoms): 109 to 263 s each on 16 vCPUs (AMD EPYC, Intel Xeon).", "levels of the glass in our DFT code, once with HSE06 and twice with dielectric-dependent PBE0, 6 runs (127 atoms): 219 to 488 s each on 16 vCPUs (AMD EPYC, Intel Xeon)."]}